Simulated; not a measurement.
{"formula": "Fe2RhPt", "space_group": "I4/mmm", "property": "magnetic ground state among collinear orders", "method": {"name": "r²SCAN", "program": "dft", "known_error": "On metals of V to Ni other than oxides and halides in our tests, it told rightly whether a magnet has a net moment or is an antiferromagnet in 82 of 96, made strong magnets' net moments 14% too large on average, and gave moments to 13 of 22 that have no magnetic order. Its competing phases and elements may have used any of our builds. Put on one zero, their energies agreed within 0.13 meV per atom in nine of ten, but about one magnetic run in fifty ended in another state."}, "notes": ["The moments are spins alone, and a site's is that within a sphere whose radius is about 0.4 of its atom's shortest bond.", "The values with spin–orbit coupling rest on a further run, with no atom moved and the spins started along c. All the others leave it out.", "r²SCAN puts the magnetic metals Cr, Fe and Co too low in energy beside many of their compounds, so one that has been made can seem unstable, most of all where that element is among its competing phases.", "Plain r²SCAN's moments in the antiferromagnetic metals that we tested were about right where the measured ones are large, but 1 to 2 μB too high where those are about 2 μB or less. Plain r²SCAN also gives moments, small or large, to many metals that have no magnetic order."], "caution": "Some of these results are doubtful; see the notes after them.", "values": {"magnetic_order": "antiferromagnetic", "kind_of_order_is_decided_in_this_method": true, "net_moment_μB_per_formula_unit": 0.0, "site_moments_μB": {"Fe": [3.34, -3.34]}, "with_spin_orbit": {"sizes_of_spin_moments_μB": {"Fe": 3.33}}, "without_it_on_the_same_k_points": {"sizes_of_spin_moments_μB": {"Fe": 3.34}}, "list_of_orders": [{"order": "the ground state's order (spins opposed in all of the Fe–Fe pairs at 2.82 Å and all at 3.44 Å)", "energy_meV_per_magnetic_atom": -30}, {"order": "spins opposed in half of the Fe–Fe pairs at 2.82 Å and none at 3.44 Å", "energy_meV_per_magnetic_atom": -3.9}, {"order": "parallel spins", "energy_meV_per_magnetic_atom": 0}, {"order": "spins opposed in none of the Fe–Fe pairs at 2.82 Å and all at 3.44 Å", "energy_meV_per_magnetic_atom": 45}]}, "structure": {"cell": {"a": 3.95, "c": 6.937}, "sites": [["Fe", "4d", 0, 0.5, 0.25], ["Rh", "2a", 0, 0, 0], ["Pt", "2b", 0, 0, 0.5]], "relaxed_in": "r²SCAN", "starting_structure": "a calculated one from the Alexandria database"}, "ground_state": {"method": "r²SCAN", "program": "dft", "energy_above_hull_meV_per_atom": 13}, "notes_on_the_results": {"notes": ["By their coarse meshes of k-points, the list's energies can be several meV off.", "Spins are opposed in all of the Fe–Fe pairs at 2.79 Å and in all at 3.47 Å. The spins form alternating (101) layers, 1.7 Å apart.", "This is the lowest state found from ten collinear starts. The list's distances and energies, per Fe, are from rougher runs with fewer k-points, on the structure relaxed from parallel spins. With the two compared states relaxed and with the full k-points, this state lies 38 meV per Fe below parallel spins. The list leaves out further states, from +109 up."]}}